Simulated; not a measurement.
{"formula": "C16H17N3O4", "space_group": "P-1", "property": "band gap", "method": {"name": "HSE06, without phonons or spin–orbit coupling, but for the values that name the coupling", "program": "dft", "known_error": ""}, "notes": ["Coordinates of k are in the reciprocal axes of the conventional cell."], "structure": {"cell": {"a": 6.433, "b": 10.534, "c": 11.297, "alpha": 75.4, "beta": 85.52, "gamma": 75.97}, "sites": [["C", "2i", 0.0132, 0.2473, 0.4899], ["C", "2i", 0.0337, 0.4007, 0.1616], ["C", "2i", 0.0885, 0.3145, 0.5696], ["C", "2i", 0.0944, 0.0823, 0.3674], ["C", "2i", 0.0974, 0.746, 0.9798], ["C", "2i", 0.1161, 0.2192, 0.0563], ["C", "2i", 0.1223, 0.8887, 0.6577], ["C", "2i", 0.1196, 0.4701, 0.2389], ["C", "2i", 0.1609, 0.1511, 0.4412], ["C", "2i", 0.1796, 0.5669, 0.874], ["C", "2i", 0.1792, 0.2948, 0.1254], ["C", "2i", 0.2042, 0.7223, 0.5407], ["C", "2i", 0.2434, 0.6402, 0.9453], ["C", "2i", 0.2708, 0.0999, 0.0268], ["C", "2i", 0.2718, 0.7893, 0.6151], ["C", "2i", 0.4533, 0.7391, 0.2387], ["H", "2i", 0.1481, 0.8037, 0.0347], ["H", "2i", 0.1904, 0.4396, 0.7034], ["H", "2i", 0.2068, 0.0062, 0.3312], ["H", "2i", 0.2611, 0.3009, 0.5771], ["H", "2i", 0.2489, 0.0908, 0.9347], ["H", "2i", 0.246, 0.0073, 0.0907], ["H", "2i", 0.2968, 0.4858, 0.8474], ["H", "2i", 0.329, 0.1282, 0.4634], ["H", "2i", 0.3172, 0.6453, 0.5057], ["H", "2i", 0.3432, 0.2694, 0.1556], ["H", "2i", 0.2863, 0.7812, 0.2609], ["H", "2i", 0.4087, 0.6144, 0.9734], ["H", "2i", 0.4356, 0.1047, 0.0366], ["H", "2i", 0.4368, 0.7637, 0.643], ["H", "2i", 0.4653, 0.7331, 0.1428], ["H", "2i", 0.4484, 0.1933, 0.7508], ["H", "2i", 0.4363, 0.5525, 0.3098], ["O", "2i", 0.0635, 0.0492, 0.7701], ["O", "2i", 0.3143, 0.4524, 0.2514], ["O", "2i", 0.3919, 0.9519, 0.7352], ["O", "2i", 0.469, 0.3896, 0.6815], ["N", "2i", 0.0266, 0.4481, 0.7019], ["N", "2i", 0.0491, 0.6122, 0.3716], ["N", "2i", 0.197, 0.9674, 0.7265]], "relaxed_in": "r²SCAN+rVV10", "starting_structure": "a measured one from the Crystallography Open Database"}, "values": {"band_gap_eV": 2.6, "gap_type": "direct", "valence_top_at": "zone-boundary point k = (0.5, 0.5, 0)", "conduction_bottom_at": "zone-boundary point k = (0.5, 0.5, 0)", "least_direct_gap_eV": 2.6, "band_gap_with_spin_orbit_eV": 2.6}, "ground_state": {"method": "r²SCAN+rVV10", "program": "dft", "energy_above_hull_meV_per_atom": 289, "band_gap_eV": 1.91, "magnetic_order": "none"}, "notes_on_the_results": {"notes": ["The conduction bands are as low at a point near k = (0.29, 0.59, −0.02), to within 0.01 eV.", "Spin–orbit coupling doesn't change the gap in r²SCAN on this structure, and so is taken not to change HSE06's.", "The remaining notes are on the crystal's structure and ground state.", "Its volume ends 9% smaller than in the measured structure from which it began. The calculation leaves out thermal and zero-point expansion."]}, "run_times": {"this_property": ["HSE06 single point with band energies (80 atoms, 12 k-points, bands at 5 k-points): 51 s on 32 vCPUs (Intel Xeon).", "r²SCAN single point, 2 runs (80 atoms): 12 s (16 k-points) and 54 s (72 k-points) on 16 vCPUs (Intel Xeon).", "r²SCAN single point with band energies, 3 runs (80 atoms, 16 k-points): from 9 s (bands at 15 k-points) to 22 s (bands at 89 k-points) on 16 vCPUs (AMD EPYC), summing to 44 s.", "r²SCAN+SOC single point with band energies (80 atoms, 16 k-points, with a search for the band edges over many further k-points): 25 s on 16 vCPUs (AMD EPYC).", "Together these used 63 vCPU-minutes.", "Of these, the runs added for a study of the band edges with spin–orbit coupling (methods run: r²SCAN, r²SCAN+SOC) used 36 vCPU-minutes.", "A calculation may also rest on runs that weren't added for it."]}}